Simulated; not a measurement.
{"subject": "2H-MoS₂ with V on 2% of the Mo sites (3.7×10²⁰ cm⁻³)", "series": ["Dopants on 2% of the Mo sites of 2H-MoS₂ (3.7×10²⁰ cm⁻³)", "V on Mo in 2H-MoS₂"], "host": {"name": "2H-MoS₂", "space_group": "P6_3/mmc", "conventional_vectors_ang": {"a": [3.173, 0.0, 0.0], "b": [-1.587, 2.748, 0.0], "c": [0.0, 0.0, 12.436]}, "about": "Its lattice was relaxed beforehand in our DFT code, with r²SCAN+rVV10. It's the bulk layered crystal, and not a monolayer. Where the cell has several layers, only one holds a dopant.", "conduction_edge_at": "0.53 of the way from Γ to K", "valence_edge_at": "Γ"}, "cell": {"about": "One neutral dopant in a periodic cell with the undoped lattice, so the dopants form an ordered array, all of them substitutional, with no pairs, clusters or compensating defects. It doesn't show whether so much can be dissolved, or how much of it would be active in a real sample. In particular, one neutral dopant can't form a negative DX centre by taking another's electron.", "formula": "Mo49S100V", "nearest_dopants_apart_ang": 12.4, "vectors_ang": [[0.0, 0.0, -12.436], [7.933, -13.74, 0.0], [-7.933, -13.74, 0.0]]}, "structure": {"method": "r²SCAN+rVV10 in VASP 6.6.1 (our patched build), on a k-mesh of 3×3×3, through Γ, with our own optimiser. PBEsol first relaxed 6 starts with no symmetry in a cell of 72 atoms: the dopant on its site, with its neighbours moved out or in, with a bond broken in either of two ways, and shaken. r²SCAN+rVV10 then relaxed the lowest few there, each with the symmetry that it nearly had, and the best once more with no symmetry and a bond stretched. The lowest, and up to three others that might be lower at this concentration, were then relaxed in this cell. A form with less symmetry is taken only if it's lower by about 0.03 eV. In r²SCAN+rVV10, a dopant whose valence differs from the replaced atom's began with a moment, and unless one is given lost it, or was lower without it. A hybrid's own relaxation, which wasn't run, might trap a carrier that this leaves free.", "site": "Mo site, beside 6 S", "point_group": "-6m2", "keeps_the_site's_symmetry": true, "dopant's_move_ang": 0.0, "bonds_ang": ["S 2.351", "S 2.351", "S 2.351", "S 2.351", "S 2.351", "S 2.351"], "the_replaced_atom's_bonds_ang": ["S 2.405", "S 2.405", "S 2.405", "S 2.405", "S 2.405", "S 2.405"], "atoms_near_the_dopant_ang": ["V 0.000 0.000 0.000", "S 0.000 1.790 1.525", "S 0.000 1.790 -1.525", "S -1.550 -0.895 1.525", "S -1.550 -0.895 -1.525", "S 1.550 -0.895 1.525", "S 1.550 -0.895 -1.525", "Mo -1.586 -2.749 0.000", "Mo 1.587 2.748 0.000", "Mo 1.586 -2.749 0.000", "Mo 3.173 0.001 0.000", "Mo -1.587 2.748 0.000", "Mo -3.173 0.001 0.000", "S 0.000 -3.661 1.556", "S 0.000 -3.661 -1.556", "S 3.170 1.830 1.556", "S 3.170 1.830 -1.556", "S -3.170 1.830 1.556", "S -3.170 1.830 -1.556"]}, "lattice_strain": {"method": "r²SCAN+rVV10 in VASP 6.6.1 (our patched build): the doped cell's stress, less the undoped cell's and corrected for the plane waves' cutoff and the forces left on its atoms, over the host's stiffness. This is the strain that would free the cell, to first order, averaged over the dopant's orientations. It includes the free carriers' own effect. The bands below are at the undoped lattice, and the gap's further change is the undoped host's under this strain, in r²SCAN+rVV10.", "known_error": "Against measured lattices, for 17 dopants in Si, Ge, diamond, GaAs, GaSb and two oxides, the median error in the strain over the dopants' density was 0.25 Å³, or 9%, with every sign right, which passed our check. In those oxides, Nb's in SrTiO₃ was 1% too large, and Sn's in In₂O₃ 37% too small. It has no layered host.", "mean_linear_strain_percent": -0.123, "by_axis_percent": {"across c": 0.061, "along c": -0.493}, "linear_strain_over_the_dopants'_density_ang3": -3.35, "gap's_further_change_eV": -0.028}, "bands": {"method": "Each method is a self-consistent run in VASP 6.6.1 (our patched build) on the structure above, with a Gaussian smearing of 0.08 eV and no spin–orbit coupling. Our own script unfolds its orbitals by projecting them on the host's Bloch states. A doped cell's band edge is where most of the weight of the host's edge state has gone, so the dopant's own states may lie in the gap beyond it. Where the dopant splits degenerate states, an edge or valley is the mean of those that fold onto one k-point of the cell. Changes are from the same cell with no dopant, and an edge's own shift is against the mean potential at the cores of the host's atoms beyond the dopant's neighbours. A share on an atom is that of the weight within all the atoms' spheres. Carriers count as free where over half of their orbital (or 35%, if that gives a whole number of them) lies on the host's few states nearest the edge, or nearly all on its nearest dozen, and the edge itself holds some. Two filled orbitals that share one such state evenly count as one. The plane waves reach 330 eV, with the PAW files Mo_sv, S_GW and V_sv. The undoped host's Fermi surface for that many carriers comes from fine k-meshes of its primitive cell, in the same method, at 0 K, and gives the rigid bands' values. The unfolded band's shift and slope at one pair of k-points then give the values with the dopant, and those with the same carriers in a uniform background in its place. Those points lie away from the array's Bragg planes, on HSE06's surface for the nearest of 0.5, 1, 2 or 3 carriers in the cell. An ordered array also slows an orbital just by mixing in the host's states that it folds nearby, as a random alloy wouldn't. So the slope is divided by that which the same mixture of up to 14 of the nearest would have in the rigid bands. The Fermi level and the edges keep the array's repulsion between those states, except among nearly level ones, whose mean is taken. The optical mass is ne²/ε₀ωp², with ωp unscreened, so a measured plasma edge lies lower by about √ε∞. It has no enhancement by phonons. None of these functionals has the carriers' dynamical screening, which narrows a real doped crystal's gap, and only the hybrid has part of their exchange. The array folds host states near the valence edge onto each other, and the dopant's self-consistent potential mixes them. The scattering potential is the root-mean-square matrix element between those that first become nearly level, about 0.31 eV from the edge and 0.46 Å⁻¹ apart, times the cell's volume. Where a second band is nearly level at the same wavevector, the mean includes the element with it too, which may be zero by symmetry. In the Born approximation the rate of scattering between them goes as its square. It isn't a mobility, and says nothing of scattering between other states. It's left out where the dopant mixes them strongly with further levels.", "known_error": "The masses missed our check against measured plasma energies: for 10 pairs of host and dopant, HSE06's median error was 32%, and the meta-GGAs' 19 to 34%. In HSE06, Mo in In₂O₃ got no mass, and counts as a miss. P in Ge was within 1%, Sn in In₂O₃ about 10% too light, C in GaAs 45% too heavy, and Nb in SrTiO₃ 65% too light. Two labs' masses for Al in ZnO themselves differ by a factor of 1.8. The rise of the absorption edge, or of the Fermi level over the valence edge, missed our check: for 10 donors in oxides and GaN, HSE06's was always above the measured one, by a median of 0.24 eV, or 82%, and the meta-GGAs' by 0.23 to 0.29 eV. It had the right order in 39 of the 41 pairs of one lab's samples that differ by over 0.05 eV. The gap's narrowing by carriers missed our check: for Si in β-Ga₂O₃ and Zn in GaAs, HSE06 gave only about 12% of that inferred from measurements, and the meta-GGAs about 5%. In our tests on F in ZnO and Al in Si, a cutoff of 620 eV with finer grids moved the meta-GGAs' change of gap, Fermi level and mass by at most 1%. For Al in 54 atoms of Si, a finer k-mesh moved HSE06's by 3%, 1% and under 1%. The array's shape matters. For 147 dopants in two shapes of cell, scaled to one concentration, r²SCAN's change of gap differed by a median of 0.012 eV (28% of it), and for one in ten by over 0.04 eV, or more than its own size. Between two shapes of cell, for 120 donors and acceptors in r²SCAN, the dopant's effect on the Fermi level differed by a median of 0.006 eV (2% of its depth), and for one in ten by over 0.04 eV (9%). Its effect on the mass differed by under 4% of the mass for nine in ten. ", "r²SCAN, a meta-GGA": {"k_mesh": "3×3×3, through Γ", "spin": "It was run without spin.", "outcome": "Each dopant gives 1 free hole to the host's valence band, or 3.7×10²⁰ cm⁻³.", "undoped_gap_eV": 1.03, "gap_change_eV": -0.028, "conduction_edge": {"shift_eV": 0.021, "weight_kept_percent": 99, "on_the_dopant_percent": 0.9}, "valence_edge": {"shift_eV": 0.049, "weight_kept_percent": 97, "on_the_dopant_percent": 3.6}, "next_valleys": [{"band": "conduction", "at": "K", "from_the_edge_when_undoped_eV": 0.064, "change_eV": -0.012}], "free_holes": {"with_the_dopant": {"fermi_level_below_the_valence_edge_eV": 0.22, "fermi_level_below_the_conduction_edge_eV": 1.222, "optical_mass_in_electron_masses": 0.796, "unscreened_plasma_energy_eV": 0.799}, "undoped_in_a_uniform_background": {"gap_change_eV": 0.004, "fermi_level_below_the_valence_edge_eV": 0.24, "optical_mass_in_electron_masses": 0.778, "unscreened_plasma_energy_eV": 0.809}, "undoped_with_rigid_bands": {"fermi_level_below_the_valence_edge_eV": 0.241, "optical_mass_in_electron_masses": 0.776, "optical_mass_by_axis": {"across c": 0.733, "along c": 0.879}, "unscreened_plasma_energy_eV": 0.809, "states_at_the_fermi_level_per_eV_cm3": 2.3e+21}, "rigid_bands'_change_with_spin_orbit_coupling": {"fermi_level's_depth_eV": 0.0, "optical_mass_percent": 0}}, "band_at_the_fermi_surface": {"slope_over_the_undoped_band's": 0.97, "with_only_the_seven_nearest_put_down_to_the_array": 0.96, "with_the_array's_own_slowing": 0.84, "weight_kept_percent": 87, "on_the_dopant_percent": 6.3, "mostly_in_its_shell": "d", "on_the_replaced_atom_when_undoped_percent": 1.4}, "scattering_potential_for_holes_eV_ang3": 110.0}, "TASK, a meta-GGA made for band gaps": {"k_mesh": "3×3×3, through Γ", "spin": "It was run without spin.", "outcome": "Each dopant gives 1 free hole to the host's valence band, or 3.7×10²⁰ cm⁻³.", "undoped_gap_eV": 1.226, "gap_change_eV": -0.035, "conduction_edge": {"shift_eV": 0.019, "weight_kept_percent": 98, "on_the_dopant_percent": 0.9}, "valence_edge": {"shift_eV": 0.054, "weight_kept_percent": 97, "on_the_dopant_percent": 3.7}, "next_valleys": [{"band": "conduction", "at": "K", "from_the_edge_when_undoped_eV": -0.072, "change_eV": -0.008}], "free_holes": {"with_the_dopant": {"fermi_level_below_the_valence_edge_eV": 0.228, "fermi_level_below_the_conduction_edge_eV": 1.419, "optical_mass_in_electron_masses": 0.761, "unscreened_plasma_energy_eV": 0.817}, "undoped_in_a_uniform_background": {"gap_change_eV": 0.003, "fermi_level_below_the_valence_edge_eV": 0.252, "optical_mass_in_electron_masses": 0.744, "unscreened_plasma_energy_eV": 0.827}, "undoped_with_rigid_bands": {"fermi_level_below_the_valence_edge_eV": 0.252, "optical_mass_in_electron_masses": 0.743, "optical_mass_by_axis": {"across c": 0.702, "along c": 0.842}, "unscreened_plasma_energy_eV": 0.827, "states_at_the_fermi_level_per_eV_cm3": 2.2e+21}}, "band_at_the_fermi_surface": {"slope_over_the_undoped_band's": 0.98, "with_only_the_seven_nearest_put_down_to_the_array": 0.96, "with_the_array's_own_slowing": 0.82, "weight_kept_percent": 85, "on_the_dopant_percent": 6.7, "mostly_in_its_shell": "d", "on_the_replaced_atom_when_undoped_percent": 1.4}, "scattering_potential_for_holes_eV_ang3": 120.0, "notes": ["In this method the undoped conduction band has another state 0.07 eV further into the gap than the edge that is followed, and so a narrower gap than is given."]}, "LAK, a meta-GGA made for gaps and bonding": {"k_mesh": "3×3×3, through Γ", "spin": "It was run without spin.", "outcome": "Each dopant gives 1 free hole to the host's valence band, or 3.7×10²⁰ cm⁻³.", "undoped_gap_eV": 1.08, "gap_change_eV": -0.032, "conduction_edge": {"shift_eV": 0.021, "weight_kept_percent": 99, "on_the_dopant_percent": 0.9}, "valence_edge": {"shift_eV": 0.053, "weight_kept_percent": 97, "on_the_dopant_percent": 3.6}, "next_valleys": [{"band": "conduction", "at": "K", "from_the_edge_when_undoped_eV": 0.038, "change_eV": -0.011}], "free_holes": {"with_the_dopant": {"fermi_level_below_the_valence_edge_eV": 0.221, "fermi_level_below_the_conduction_edge_eV": 1.269, "optical_mass_in_electron_masses": 0.793, "unscreened_plasma_energy_eV": 0.801}, "undoped_in_a_uniform_background": {"gap_change_eV": 0.002, "fermi_level_below_the_valence_edge_eV": 0.243, "optical_mass_in_electron_masses": 0.773, "unscreened_plasma_energy_eV": 0.811}, "undoped_with_rigid_bands": {"fermi_level_below_the_valence_edge_eV": 0.243, "optical_mass_in_electron_masses": 0.772, "optical_mass_by_axis": {"across c": 0.735, "along c": 0.859}, "unscreened_plasma_energy_eV": 0.812, "states_at_the_fermi_level_per_eV_cm3": 2.3e+21}}, "band_at_the_fermi_surface": {"slope_over_the_undoped_band's": 0.97, "with_only_the_seven_nearest_put_down_to_the_array": 0.96, "with_the_array's_own_slowing": 0.83, "weight_kept_percent": 86, "on_the_dopant_percent": 6.5, "mostly_in_its_shell": "d", "on_the_replaced_atom_when_undoped_percent": 1.4}, "scattering_potential_for_holes_eV_ang3": 110.0}, "no_result": {"HSE06": "It wasn't run in this cell."}, "agreement": "The methods agree on the number of free carriers. At the undoped lattice the gap narrows in r²SCAN, TASK and LAK. Against the rigid bands', the optical mass changes by no more than 8% in r²SCAN, TASK and LAK."}, "run_times": ["PBEsol relaxation of a doped cell in VASP, 6 runs (72 atoms): 651 to 1,356 s each on 16 vCPUs (AMD EPYC, Intel Xeon).", "r²SCAN+rVV10 relaxation of a doped cell in VASP, 3 runs (72 to 150 atoms): 1,265 to 3,104 s each on 32 vCPUs (AMD EPYC, Intel Xeon).", "r²SCAN bands of the doped cell in VASP (150 atoms): 2,447 s on 32 vCPUs (AMD EPYC).", "r²SCAN bands of the undoped cell in VASP (150 atoms): 2,522 s on 32 vCPUs (AMD EPYC).", "r²SCAN bands of the undoped cell with carriers in a uniform background in VASP (150 atoms): 1,957 s on 32 vCPUs (AMD EPYC).", "TASK bands of the doped cell in VASP (150 atoms): 1,805 s on 32 vCPUs (Intel Xeon).", "TASK bands of the undoped cell in VASP (150 atoms): 1,918 s on 32 vCPUs (Intel Xeon).", "TASK bands of the undoped cell with carriers in a uniform background in VASP (150 atoms): 2,152 s on 32 vCPUs (AMD EPYC).", "LAK bands of the doped cell in VASP (150 atoms): 2,608 s on 32 vCPUs (AMD EPYC).", "LAK bands of the undoped cell in VASP (150 atoms): 2,314 s on 32 vCPUs (Intel Xeon).", "LAK bands of the undoped cell with carriers in a uniform background in VASP (150 atoms): 1,443 s on 32 vCPUs (AMD EPYC).", "r²SCAN+rVV10 stress of the doped cell in VASP (150 atoms): 4,588 s on 32 vCPUs (AMD EPYC).", "r²SCAN+rVV10 stress of the undoped cell in VASP (150 atoms): 3,238 s on 32 vCPUs (AMD EPYC)."]}